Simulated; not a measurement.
{"subject": "Diffusion of one Mg adatom on Ti(0001)", "series": ["Adatoms on Ti(0001), in which the adatom changes", "Mg adatoms on metals' close-packed faces, in which the substrate's metal changes"], "substrate": "The cell has Ti₆₄ and one adatom, in 11.60 × 11.60 Å at 60°, and is 22.2 Å high. It was cut from the hcp crystal (a = 2.901 Å in PBEsol, and r²SCAN+rVV10's c/a of 1.580), with close-packed rows along x, and its lowest 32 atoms are held. In PBEsol the slab's moments of over 0.3 μB are all parallel. The clean slab was relaxed in each semilocal method, also from one random shake, which found nothing lower by over 0.02 eV. No other reconstruction was tried, whatever the real face does.", "method": {"PBEsol": "Plane-wave PAW in the DFT code, with a cutoff of 420 eV (the middle of a smooth one), 3 × 3 k-points centred on Γ, Gaussian smearing of 0.15 eV extrapolated to zero, and a dipole correction. Spin is collinear, with a free moment. Each site and saddle is converged to 0.03 eV/Å on DFT's own forces, and each saddle's DFT curvature along its path is negative or nearly zero, unless a doubt says otherwise. Forces had an SCF tolerance of 1e-6 eV an atom, which is looser than the default. Each energy had the default, and the program's search for lower electronic states. In a magnetic slab that search keeps the order of the slab's moments.", "r²SCAN+rVV10": "Converged in the same way at its own lattice constant (+0.9%), with a cutoff of 450 eV. Its points began at PBEsol's, and it had no search of its own for other sites or paths.", "RPBE": "Converged in the same way at its own lattice constant (+2.3%), with a cutoff of 420 eV. Its points began at PBEsol's, and it had no search of its own for other sites or paths.", "search": "The learned potential PET-MAD-S v1.6.0 and then PET-OMAD-S v1.0.0, corrected to this case's 19 PBEsol points, proposed the structures. From 6 unlike places it found 2 sites and traced 2 paths between sites, and 6 exchanges with one surface atom, of which DFT followed the lowest if it came within about 0.6 eV of the hops. Every energy here is DFT's, but which sites a saddle joins, and the stability of each point in other directions, rest on that corrected potential. An exchange that DFT didn't follow can still end far below the adatom's lowest site.", "left_out": "The energies have no zero-point or thermal part, and no spin–orbit coupling. The cell is neutral, and the surface has no defects but those named."}, "known_errors": ["Against 87 measured barriers on flat faces, mostly of metals, r²SCAN+rVV10's median error is 26% (0.08 eV), more often too high than too low, which misses our mark of 20%. Between cases that share an adatom or a substrate and differ by over 0.1 eV, it has the right order in 169 of 186 pairs, with a mean error of 47% of the mean difference. The measurements have errors too, and those of different laboratories sometimes differ severalfold. On the 67 that all three have, the median errors are 25% in r²SCAN+rVV10, 26% in PBEsol and 19% in RPBE.", "Against 26 measured adsorption energies of metal atoms, nearly all on metals, r²SCAN+rVV10's median error is 26% (0.53 eV; always guessing the measured median gives 15%), and it binds too strongly in 21. That misses our mark of 10%.", "A harder search from other starts, begun on another potential, was made for 24 random cases of this sort. It changed none of 31 barriers by over 0.03 eV, and 2 more had a value in only one of the searches. Rearranged structures are only met by chance, and it met one over 0.1 eV below the usual search's lowest in 1 of those cases. In one its lowest site was 1.6 eV (20%) higher.", "In 15 random cases on flat metals, two more layers with a finer k-mesh and more vacuum changed barriers by a mean of 0.01 eV (2% of their mean size) and at most 0.03 eV, and adsorption energies by a mean of 0.04 eV (1% or less of their mean size) and at most 0.14 eV. In 1 case the larger cell gave no barrier. In one more the two cells' lowest sites were unlike structures, 2.8 eV apart.", "In 11 random cases on flat metals, a wider cell changed barriers by a mean of 0.01 eV (3% of their mean size) and at most 0.07 eV, and adsorption energies by a mean of 0.04 eV (1% of their mean size) and at most 0.11 eV. In one more the two cells' lowest sites were unlike structures, 1.1 eV apart."], "meanings": "An adsorption energy is from the clean slab and the free atom, and is negative where the atom binds. A barrier for hopping is the highest saddle on the lowest route that was found from the adatom's lowest site to a copy of it, less that site's energy. A structure counts as rearranged, and not as a site, if an atom of the slab has left its place, or if the adatom lies over 2 Å below where it would touch the slab from above (by covalent radii).", "doubts": ["Some of these results are doubtful; see the notes after them."], "energies_eV": {"barrier for hopping, in the easiest direction": {"PBEsol": 0.031, "r²SCAN+rVV10": 0.2, "RPBE": 0.061}, "adsorption energy": {"PBEsol": -2.166, "r²SCAN+rVV10": -2.141, "RPBE": -1.636}}, "agreement_between_methods": ["The barrier for hopping spans 0.169 eV among these 3 methods, or 174% of their mean size.", "The adsorption energy spans 0.530 eV among these 3 methods, or 27% of their mean size.", "They agree on the sign of each energy that more than one of them gives."], "rates_per_second": {"about": "At 25, 100, 250 and 400 °C, for crossing one copy of that saddle from the site that its barrier counts from, by transition-state theory with no tunnelling or recrossing. Every method takes PBEsol's prefactors, which treat the adatom alone, on a held slab, as a quantum harmonic oscillator. The prefactors haven't been checked against measurements, and an error of 0.1 eV in a barrier changes a rate 49-fold at 25 °C and 5.6-fold at 400 °C.", "hopping, in the easiest direction": {"prefactor": "8.3e11, 8.3e11, 8.2e11, 8.2e11 (from vibrations of 1.2, 1.2 and 7.7 THz at the site, and 2.0 and 7.0 THz across the saddle)", "note": "The barrier is under 3 kT from 25 °C in PBEsol and RPBE. The motion is then no longer by separate hops, and the rate is only a scale.", "PBEsol": "2.5e11, 3.1e11, 4.1e11, 4.8e11", "r²SCAN+rVV10": "3.4e8, 1.6e9, 9.7e9, 2.6e10", "RPBE": "7.7e10, 1.2e11, 2.1e11, 2.9e11", "fastest_over_slowest": "7.2e2, 1.9e2, 42, 18"}}, "routes_in_PBEsol": {"barrier for hopping, in the easiest direction": "Routes of this height span the whole plane. On the corrected potential one of them has 3 moves, of 1.4, 0.5 and 1.4 Å, and advances by (2.9, 0.0) Å."}, "sites_and_saddles_in_PBEsol": {"lowest site": {"place": "the site atop an atom", "nearest_neighbours_A": "1 Ti at 2.54", "height_over_the_clean_slab's_outermost_atom_A": 2.2, "most_displaced_atom_of_the_slab": "Ti, by 0.35 Å", "adatom's_Hirshfeld_moment_muB_along_the_top_layer's": 0.0, "change_in_the_work_function_eV": -0.5, "atoms_around_the_adatom_A": "Mg 0.00 0.00 0.00; Ti 0.01 -0.02 -2.54; Ti -1.45 2.42 -2.12; Ti 1.46 2.42 -2.12; Ti -2.84 0.02 -2.12; Ti 2.85 0.02 -2.12; Ti -1.39 -2.50 -2.12; Ti 1.40 -2.50 -2.12"}, "saddle of the hop": {"energy_over_the_lowest_site_eV": 0.031, "place": "0.5 Å from an hcp hollow (above an atom of the second layer)", "nearest_neighbours_A": "1 Ti at 2.72, 1 Ti at 2.94, 1 Ti at 3.05", "height_over_the_clean_slab's_outermost_atom_A": 2.24, "most_displaced_atom_of_the_slab": "Ti, by 0.21 Å", "adatom's_Hirshfeld_moment_muB_along_the_top_layer's": 0.0, "change_in_the_work_function_eV": -0.47, "adatom's_rough_share_of_the_motion_along_the_path": 0.85, "atoms_around_the_adatom_A": "Mg 0.00 0.00 0.00; Ti 0.93 -0.74 -2.45; Ti -0.53 1.76 -2.30; Ti -1.94 -0.71 -2.24; Ti 2.33 1.74 -2.14; Ti -0.51 -3.21 -2.13"}}, "clean_surface": {"work_function_eV": {"PBEsol": 4.47, "r²SCAN+rVV10": 4.04, "RPBE": 4.0}, "top_layer's_d_band_centre_from_the_Fermi_level_eV": {"PBEsol": {"Ti": 1.05}}, "largest_Hirshfeld_moment_of_an_atom_muB": {"PBEsol": 0.77, "r²SCAN+rVV10": 1.68, "RPBE": 1.19}}, "free_atom": {"moment_muB": {"PBEsol": 0.0, "r²SCAN+rVV10": 0.0, "RPBE": 0.0}}, "notes_on_the_results": {"doubts": ["For the lowest site, saddle of the hop and clean slab, the program warned in PBEsol that it couldn't confirm the electronic state as the lowest."]}, "run_times": ["r²SCAN+rVV10 relaxation of a bulk metal in the DFT code (2 atoms): 12 s on 8 vCPUs (AMD EPYC).", "r²SCAN+rVV10 relaxation of a clean slab (64 atoms): 1,138 s on 16 vCPUs (AMD EPYC).", "PBEsol relaxation of a bulk metal in the DFT code (2 atoms): 9 s on 8 vCPUs (AMD EPYC).", "PBEsol relaxation of a clean slab, 2 runs (64 atoms): 132 to 874 s each on 16 vCPUs (AMD EPYC).", "search for sites and paths on the learned potential PET-MAD-S v1.6.0 (65 atoms): 616 s on 8 vCPUs (AMD EPYC).", "PBEsol single points that steer the search in the DFT code, 3 runs (65 atoms): 162 to 327 s each on 16 vCPUs (AMD EPYC, Intel Xeon).", "search for sites and paths on the learned potential PET-OMAD-S v1.0.0, corrected to the DFT points so far, 3 runs (65 atoms): 84 to 325 s each on 8 vCPUs (AMD EPYC, Intel Xeon).", "PBEsol points that settle a minimum, and its search for lower states, in the DFT code, 2 runs (65 atoms): 1,080 to 2,543 s each on 16 vCPUs (AMD EPYC, Intel Xeon).", "PBEsol points that settle a saddle, and its search for lower states, in the DFT code, 2 runs (65 atoms): 1,223 to 1,615 s each on 16 vCPUs (AMD EPYC, Intel Xeon).", "PBEsol single point of a clean slab, with the search for lower states, in the DFT code (64 atoms): 888 s on 16 vCPUs (AMD EPYC).", "PBEsol states of a free atom in the DFT code (1 atoms): 6 s on 8 vCPUs (AMD EPYC).", "PBEsol single points for the adatom's vibrations in the DFT code, 2 runs (65 atoms): 288 to 390 s each on 16 vCPUs (AMD EPYC, Intel Xeon).", "r²SCAN+rVV10 single point of a clean slab, with the search for lower states, in the DFT code (64 atoms): 332 s on 16 vCPUs (AMD EPYC).", "r²SCAN+rVV10 states of a free atom in the DFT code (1 atoms): 36 s on 8 vCPUs (AMD EPYC).", "r²SCAN+rVV10 points that settle a minimum, and its search for lower states, in the DFT code, 2 runs (65 atoms): 490 to 1,476 s each on 16 vCPUs (AMD EPYC).", "r²SCAN+rVV10 points that settle a saddle, and its search for lower states, in the DFT code (65 atoms): 1,273 s on 16 vCPUs (Intel Xeon).", "RPBE relaxation of a bulk metal in the DFT code (2 atoms): 9 s on 8 vCPUs (AMD EPYC).", "RPBE relaxation of a clean slab, 2 runs (64 atoms): 93 to 278 s each on 16 vCPUs (AMD EPYC).", "RPBE single point of a clean slab, with the search for lower states, in the DFT code (64 atoms): 273 s on 16 vCPUs (AMD EPYC).", "RPBE states of a free atom in the DFT code (1 atoms): 7 s on 8 vCPUs (AMD EPYC).", "RPBE points that settle a minimum, and its search for lower states, in the DFT code, 2 runs (65 atoms): 449 to 698 s each on 16 vCPUs (AMD EPYC, Intel Xeon).", "RPBE points that settle a saddle, and its search for lower states, in the DFT code (65 atoms): 778 s on 16 vCPUs (AMD EPYC)."]}